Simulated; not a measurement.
{"series": "On NiF₂(110), one Ni atom takes one NMe₂ after another", "what_changes": "their number", "about": "These values are gathered from the members' own records, and the series may have further members that aren't given here. A pair of members is compared in the methods that have both. The methods disagree on it if two put it in opposite orders, each by more than any stated margin, and it's otherwise too close to tell if one is within that margin. Signs are counted likewise. A percentage is null where the mean size is within the margin. Agreement between methods doesn't show that they're right.", "quantities": [{"quantity": "the energy to take up the last ligand from its acid, in eV", "methods_and_checks": ["A model of a step in thermal atomic layer etching. Materials and reagents are varied systematically, so this pair needn't be a known or workable etch. Each value is the energy of its equation's right side less the left, so a large positive one is a very unfavourable step. What isn't in square brackets is a gas. Each gas is the one written molecule, though some would condense or form dimers, as those of Al and Ga do strongly. Plane-wave PAW DFT, with no zero-point terms. Learned potentials proposed the structures, r²SCAN+rVV10 converged them, and any other method is a single point on those. RPBE has no dispersion term, so can put a state that dispersion binds, as it does a large adsorbed molecule, far too high. This sort missed our check against the temperatures at which chlorosilanes and TiCl₄ begin to etch fluoride powders, which tests only an order. Over 17 cases, the energy of an atom's whole removal from one flat face in r²SCAN+rVV10 put 28 of 38 like pairs (74%) in the measured order, where the mark was 75% and chance gives 50%. Those cases rest on seven slabs, and no other ligand or sort of surface was tested. With two or more ligands on the atom, one search alone can miss a far lower form. "], "members": [{"member": "1", "note": "[surface] + HNMe₂ → [Ni with 1 NMe₂] + HF. NMe₂ is dimethylamide. HSE06-D3(BJ) is less sure here.", "r²SCAN+rVV10": 1.3, "HSE06-D3(BJ)": 1.48, "rev-vdW-DF2": 0.87, "RPBE": 1.59, "ωB97M-V": 1.39}, {"member": "2", "note": "[Ni with 1 NMe₂] + HNMe₂ → [Ni with 2 NMe₂] + HF. With 2 NMe₂, the Ni atom has moved 3.2 Å from its site, and is already partly removed. NMe₂ is dimethylamide. HSE06-D3(BJ), RPBE and rev-vdW-DF2 are less sure here. Its own record lists a doubt.", "r²SCAN+rVV10": 1.46, "HSE06-D3(BJ)": 1.42, "rev-vdW-DF2": 0.94, "RPBE": 1.31}], "agreement": {"margin": 0.03, "all methods but RPBE": {"on_each_member's_sign": {"agree": 2, "disagree": 0}, "on_each_pair's_order": {"agree": 0, "disagree": 1}}, "all methods": {"on_each_member's_sign": {"agree": 2, "disagree": 0}, "on_each_pair's_order": {"agree": 0, "disagree": 1}}, "HSE06-D3(BJ) against r²SCAN+rVV10": {"on_each_member's_sign": {"agree": 2, "disagree": 0}, "on_each_pair's_order": {"agree": 0, "disagree": 1}, "mean_difference": 0.07, "mean_absolute_difference_as_percent_of_the_mean_size": 8.0, "mean_absolute_difference_in_changes_between_members_as_percent_of_their_mean_size": 137.5}, "rev-vdW-DF2 against r²SCAN+rVV10": {"on_each_member's_sign": {"agree": 2, "disagree": 0}, "on_each_pair's_order": {"agree": 1, "disagree": 0}, "mean_difference": -0.475, "mean_absolute_difference_as_percent_of_the_mean_size": 34.4, "mean_absolute_difference_in_changes_between_members_as_percent_of_their_mean_size": 56.3}, "RPBE against r²SCAN+rVV10": {"on_each_member's_sign": {"agree": 2, "disagree": 0}, "on_each_pair's_order": {"agree": 0, "disagree": 1}, "mean_difference": 0.07, "mean_absolute_difference_as_percent_of_the_mean_size": 15.9, "mean_absolute_difference_in_changes_between_members_as_percent_of_their_mean_size": 275.0}}}, {"quantity": "the energy for the atom to leave with its ligands, in eV", "methods_and_checks": ["A model of a step in thermal atomic layer etching. Materials and reagents are varied systematically, so this pair needn't be a known or workable etch. Each value is the energy of its equation's right side less the left, so a large positive one is a very unfavourable step. What isn't in square brackets is a gas. Each gas is the one written molecule, though some would condense or form dimers, as those of Al and Ga do strongly. Plane-wave PAW DFT, with no zero-point terms. Learned potentials proposed the structures, r²SCAN+rVV10 converged them, and any other method is a single point on those. RPBE has no dispersion term, so can put a state that dispersion binds, as it does a large adsorbed molecule, far too high. This sort missed our check against the temperatures at which chlorosilanes and TiCl₄ begin to etch fluoride powders, which tests only an order. Over 17 cases, the energy of an atom's whole removal from one flat face in r²SCAN+rVV10 put 28 of 38 like pairs (74%) in the measured order, where the mark was 75% and chance gives 50%. Those cases rest on seven slabs, and no other ligand or sort of surface was tested. With two or more ligands on the atom, one search alone can miss a far lower form. "], "members": [{"member": "1", "note": "[Ni with 1 NMe₂] → [vacancy] + NiF(NMe₂). In r²SCAN+rVV10 the vacancy can heal by 0.9 eV. HSE06-D3(BJ) is less sure here.", "r²SCAN+rVV10": 4.34, "HSE06-D3(BJ)": 3.81, "rev-vdW-DF2": 3.09, "RPBE": 1.14, "ωB97M-V": 4.45}, {"member": "2", "note": "[Ni with 2 NMe₂] → [vacancy] + Ni(NMe₂)₂. With 2 NMe₂, the Ni atom has moved 3.2 Å from its site, and is already partly removed. The Ni ion's spin changes, on which methods differ much. In r²SCAN+rVV10 the vacancy can heal by 0.9 eV. HSE06-D3(BJ), RPBE and rev-vdW-DF2 are less sure here. Its own record lists a doubt.", "r²SCAN+rVV10": 3.3, "HSE06-D3(BJ)": 2.97, "rev-vdW-DF2": 2.06, "RPBE": 0.02}], "agreement": {"margin": 0.03, "all methods but RPBE": {"on_each_member's_sign": {"agree": 2, "disagree": 0}, "on_each_pair's_order": {"agree": 1, "disagree": 0}}, "all methods": {"on_each_member's_sign": {"agree": 1, "disagree": 0, "too_close_to_tell": 1}, "on_each_pair's_order": {"agree": 1, "disagree": 0}}, "HSE06-D3(BJ) against r²SCAN+rVV10": {"on_each_member's_sign": {"agree": 2, "disagree": 0}, "on_each_pair's_order": {"agree": 1, "disagree": 0}, "mean_difference": -0.43, "mean_absolute_difference_as_percent_of_the_mean_size": 11.3, "mean_absolute_difference_in_changes_between_members_as_percent_of_their_mean_size": 19.2}, "rev-vdW-DF2 against r²SCAN+rVV10": {"on_each_member's_sign": {"agree": 2, "disagree": 0}, "on_each_pair's_order": {"agree": 1, "disagree": 0}, "mean_difference": -1.24, "mean_absolute_difference_as_percent_of_the_mean_size": 32.6, "mean_absolute_difference_in_changes_between_members_as_percent_of_their_mean_size": 1.0}, "RPBE against r²SCAN+rVV10": {"on_each_member's_sign": {"agree": 1, "disagree": 0, "too_close_to_tell": 1}, "on_each_pair's_order": {"agree": 1, "disagree": 0}, "mean_difference": -3.24, "mean_absolute_difference_as_percent_of_the_mean_size": 84.8, "mean_absolute_difference_in_changes_between_members_as_percent_of_their_mean_size": 7.7}}}, {"quantity": "the energy of the whole removal from this site, in eV", "methods_and_checks": ["A model of a step in thermal atomic layer etching. Materials and reagents are varied systematically, so this pair needn't be a known or workable etch. Each value is the energy of its equation's right side less the left, so a large positive one is a very unfavourable step. What isn't in square brackets is a gas. Each gas is the one written molecule, though some would condense or form dimers, as those of Al and Ga do strongly. Plane-wave PAW DFT, with no zero-point terms. Learned potentials proposed the structures, r²SCAN+rVV10 converged them, and any other method is a single point on those. RPBE has no dispersion term, so can put a state that dispersion binds, as it does a large adsorbed molecule, far too high. This sort missed our check against the temperatures at which chlorosilanes and TiCl₄ begin to etch fluoride powders, which tests only an order. Over 17 cases, the energy of an atom's whole removal from one flat face in r²SCAN+rVV10 put 28 of 38 like pairs (74%) in the measured order, where the mark was 75% and chance gives 50%. Those cases rest on seven slabs, and no other ligand or sort of surface was tested. With two or more ligands on the atom, one search alone can miss a far lower form. "], "members": [{"member": "1", "note": "[surface] + HNMe₂ → [vacancy] + NiF(NMe₂) + HF. In r²SCAN+rVV10 the vacancy can heal by 0.9 eV. HSE06-D3(BJ) is less sure here.", "r²SCAN+rVV10": 5.63, "HSE06-D3(BJ)": 5.29, "rev-vdW-DF2": 3.96, "RPBE": 2.73, "ωB97M-V": 5.84}, {"member": "2", "note": "[surface] + 2 HNMe₂ → [vacancy] + Ni(NMe₂)₂ + 2 HF. The Ni ion's spin changes, on which methods differ much. In r²SCAN+rVV10 the vacancy can heal by 0.9 eV. HSE06-D3(BJ), RPBE and rev-vdW-DF2 are less sure here. Its own record lists a doubt.", "r²SCAN+rVV10": 6.06, "HSE06-D3(BJ)": 5.88, "rev-vdW-DF2": 3.87, "RPBE": 2.92, "ωB97M-V": 6.54}], "agreement": {"margin": 0.03, "all methods but RPBE": {"on_each_member's_sign": {"agree": 2, "disagree": 0}, "on_each_pair's_order": {"agree": 0, "disagree": 1}}, "all methods": {"on_each_member's_sign": {"agree": 2, "disagree": 0}, "on_each_pair's_order": {"agree": 0, "disagree": 1}}, "HSE06-D3(BJ) against r²SCAN+rVV10": {"on_each_member's_sign": {"agree": 2, "disagree": 0}, "on_each_pair's_order": {"agree": 1, "disagree": 0}, "mean_difference": -0.26, "mean_absolute_difference_as_percent_of_the_mean_size": 4.4, "mean_absolute_difference_in_changes_between_members_as_percent_of_their_mean_size": 37.2}, "rev-vdW-DF2 against r²SCAN+rVV10": {"on_each_member's_sign": {"agree": 2, "disagree": 0}, "on_each_pair's_order": {"agree": 0, "disagree": 1}, "mean_difference": -1.93, "mean_absolute_difference_as_percent_of_the_mean_size": 33.0, "mean_absolute_difference_in_changes_between_members_as_percent_of_their_mean_size": 120.9}, "ωB97M-V against r²SCAN+rVV10": {"on_each_member's_sign": {"agree": 2, "disagree": 0}, "on_each_pair's_order": {"agree": 1, "disagree": 0}, "mean_difference": 0.345, "mean_absolute_difference_as_percent_of_the_mean_size": 5.9, "mean_absolute_difference_in_changes_between_members_as_percent_of_their_mean_size": 62.8}, "RPBE against r²SCAN+rVV10": {"on_each_member's_sign": {"agree": 2, "disagree": 0}, "on_each_pair's_order": {"agree": 1, "disagree": 0}, "mean_difference": -3.02, "mean_absolute_difference_as_percent_of_the_mean_size": 51.7, "mean_absolute_difference_in_changes_between_members_as_percent_of_their_mean_size": 55.8}}}, {"quantity": "the energy of the whole removal from the bulk crystal, in eV", "methods_and_checks": ["A model of a step in thermal atomic layer etching. Materials and reagents are varied systematically, so this pair needn't be a known or workable etch. Each value is the energy of its equation's right side less the left, so a large positive one is a very unfavourable step. What isn't in square brackets is a gas. Each gas is the one written molecule, though some would condense or form dimers, as those of Al and Ga do strongly. Plane-wave PAW DFT, with no zero-point terms. Learned potentials proposed the structures, r²SCAN+rVV10 converged them, and any other method is a single point on those. RPBE has no dispersion term, so can put a state that dispersion binds, as it does a large adsorbed molecule, far too high. This sort missed our check against the temperatures at which chlorosilanes and TiCl₄ begin to etch fluoride powders, which tests only an order. Over 17 cases, the energy of an atom's whole removal from one flat face in r²SCAN+rVV10 put 28 of 38 like pairs (74%) in the measured order, where the mark was 75% and chance gives 50%. Those cases rest on seven slabs, and no other ligand or sort of surface was tested. With two or more ligands on the atom, one search alone can miss a far lower form. "], "members": [{"member": "1", "note": "[Ni's share of the crystal] + HNMe₂ → NiF(NMe₂) + HF.", "r²SCAN+rVV10": 3.67, "HSE06-D3(BJ)": 3.48, "rev-vdW-DF2": 2.44, "RPBE": 1.64, "ωB97M-V": 3.85}, {"member": "2", "note": "[Ni's share of the crystal] + 2 HNMe₂ → Ni(NMe₂)₂ + 2 HF. The Ni ion's spin changes, on which methods differ much. Its own record lists a doubt.", "r²SCAN+rVV10": 4.1, "HSE06-D3(BJ)": 4.06, "rev-vdW-DF2": 2.35, "RPBE": 1.83, "ωB97M-V": 4.55}], "agreement": {"margin": 0.03, "all methods but RPBE": {"on_each_member's_sign": {"agree": 2, "disagree": 0}, "on_each_pair's_order": {"agree": 0, "disagree": 1}}, "all methods": {"on_each_member's_sign": {"agree": 2, "disagree": 0}, "on_each_pair's_order": {"agree": 0, "disagree": 1}}, "HSE06-D3(BJ) against r²SCAN+rVV10": {"on_each_member's_sign": {"agree": 2, "disagree": 0}, "on_each_pair's_order": {"agree": 1, "disagree": 0}, "mean_difference": -0.115, "mean_absolute_difference_as_percent_of_the_mean_size": 3.0, "mean_absolute_difference_in_changes_between_members_as_percent_of_their_mean_size": 34.9}, "rev-vdW-DF2 against r²SCAN+rVV10": {"on_each_member's_sign": {"agree": 2, "disagree": 0}, "on_each_pair's_order": {"agree": 0, "disagree": 1}, "mean_difference": -1.49, "mean_absolute_difference_as_percent_of_the_mean_size": 38.4, "mean_absolute_difference_in_changes_between_members_as_percent_of_their_mean_size": 120.9}, "ωB97M-V against r²SCAN+rVV10": {"on_each_member's_sign": {"agree": 2, "disagree": 0}, "on_each_pair's_order": {"agree": 1, "disagree": 0}, "mean_difference": 0.315, "mean_absolute_difference_as_percent_of_the_mean_size": 8.1, "mean_absolute_difference_in_changes_between_members_as_percent_of_their_mean_size": 62.8}, "RPBE against r²SCAN+rVV10": {"on_each_member's_sign": {"agree": 2, "disagree": 0}, "on_each_pair's_order": {"agree": 1, "disagree": 0}, "mean_difference": -2.15, "mean_absolute_difference_as_percent_of_the_mean_size": 55.3, "mean_absolute_difference_in_changes_between_members_as_percent_of_their_mean_size": 55.8}}}, {"quantity": "the energy to take up the last ligand from another reagent, in eV", "methods_and_checks": ["A model of a step in thermal atomic layer etching. Materials and reagents are varied systematically, so this pair needn't be a known or workable etch. Each value is the energy of its equation's right side less the left, so a large positive one is a very unfavourable step. What isn't in square brackets is a gas. Each gas is the one written molecule, though some would condense or form dimers, as those of Al and Ga do strongly. Plane-wave PAW DFT, with no zero-point terms. Learned potentials proposed the structures, r²SCAN+rVV10 converged them, and any other method is a single point on those. RPBE has no dispersion term, so can put a state that dispersion binds, as it does a large adsorbed molecule, far too high. This sort missed our check against the temperatures at which chlorosilanes and TiCl₄ begin to etch fluoride powders, which tests only an order. Over 17 cases, the energy of an atom's whole removal from one flat face in r²SCAN+rVV10 put 28 of 38 like pairs (74%) in the measured order, where the mark was 75% and chance gives 50%. Those cases rest on seven slabs, and no other ligand or sort of surface was tested. With two or more ligands on the atom, one search alone can miss a far lower form. "], "members": [{"member": "1", "note": "[surface] + Ga(NMe₂)₃ → [Ni with 1 NMe₂] + GaF(NMe₂)₂. HSE06-D3(BJ) is less sure here.", "r²SCAN+rVV10": 0.56, "HSE06-D3(BJ)": 0.8, "rev-vdW-DF2": 0.18, "RPBE": 0.68, "ωB97M-V": 0.69}, {"member": "2", "note": "[Ni with 1 NMe₂] + Ga(NMe₂)₃ → [Ni with 2 NMe₂] + GaF(NMe₂)₂. With 2 NMe₂, the Ni atom has moved 3.2 Å from its site, and is already partly removed. HSE06-D3(BJ), RPBE and rev-vdW-DF2 are less sure here. Its own record lists a doubt.", "r²SCAN+rVV10": 0.73, "HSE06-D3(BJ)": 0.74, "rev-vdW-DF2": 0.25, "RPBE": 0.39}], "agreement": {"margin": 0.03, "all methods but RPBE": {"on_each_member's_sign": {"agree": 2, "disagree": 0}, "on_each_pair's_order": {"agree": 0, "disagree": 1}}, "all methods": {"on_each_member's_sign": {"agree": 2, "disagree": 0}, "on_each_pair's_order": {"agree": 0, "disagree": 1}}, "HSE06-D3(BJ) against r²SCAN+rVV10": {"on_each_member's_sign": {"agree": 2, "disagree": 0}, "on_each_pair's_order": {"agree": 0, "disagree": 1}, "mean_difference": 0.125, "mean_absolute_difference_as_percent_of_the_mean_size": 19.4, "mean_absolute_difference_in_changes_between_members_as_percent_of_their_mean_size": 135.3}, "rev-vdW-DF2 against r²SCAN+rVV10": {"on_each_member's_sign": {"agree": 2, "disagree": 0}, "on_each_pair's_order": {"agree": 1, "disagree": 0}, "mean_difference": -0.43, "mean_absolute_difference_as_percent_of_the_mean_size": 66.7, "mean_absolute_difference_in_changes_between_members_as_percent_of_their_mean_size": 58.8}, "RPBE against r²SCAN+rVV10": {"on_each_member's_sign": {"agree": 2, "disagree": 0}, "on_each_pair's_order": {"agree": 0, "disagree": 1}, "mean_difference": -0.11, "mean_absolute_difference_as_percent_of_the_mean_size": 35.7, "mean_absolute_difference_in_changes_between_members_as_percent_of_their_mean_size": 270.6}}}, {"quantity": "the energy of the whole removal from this site by that reagent, in eV", "methods_and_checks": ["A model of a step in thermal atomic layer etching. Materials and reagents are varied systematically, so this pair needn't be a known or workable etch. Each value is the energy of its equation's right side less the left, so a large positive one is a very unfavourable step. What isn't in square brackets is a gas. Each gas is the one written molecule, though some would condense or form dimers, as those of Al and Ga do strongly. Plane-wave PAW DFT, with no zero-point terms. Learned potentials proposed the structures, r²SCAN+rVV10 converged them, and any other method is a single point on those. RPBE has no dispersion term, so can put a state that dispersion binds, as it does a large adsorbed molecule, far too high. This sort missed our check against the temperatures at which chlorosilanes and TiCl₄ begin to etch fluoride powders, which tests only an order. Over 17 cases, the energy of an atom's whole removal from one flat face in r²SCAN+rVV10 put 28 of 38 like pairs (74%) in the measured order, where the mark was 75% and chance gives 50%. Those cases rest on seven slabs, and no other ligand or sort of surface was tested. With two or more ligands on the atom, one search alone can miss a far lower form. "], "members": [{"member": "1", "note": "[surface] + Ga(NMe₂)₃ → [vacancy] + NiF(NMe₂) + GaF(NMe₂)₂. In r²SCAN+rVV10 the vacancy can heal by 0.9 eV. HSE06-D3(BJ) is less sure here.", "r²SCAN+rVV10": 4.9, "HSE06-D3(BJ)": 4.61, "rev-vdW-DF2": 3.26, "RPBE": 1.82, "ωB97M-V": 5.14}, {"member": "2", "note": "[surface] + 2 Ga(NMe₂)₃ → [vacancy] + Ni(NMe₂)₂ + 2 GaF(NMe₂)₂. The Ni ion's spin changes, on which methods differ much. In r²SCAN+rVV10 the vacancy can heal by 0.9 eV. HSE06-D3(BJ), RPBE and rev-vdW-DF2 are less sure here. Its own record lists a doubt.", "r²SCAN+rVV10": 4.59, "HSE06-D3(BJ)": 4.51, "rev-vdW-DF2": 2.48, "RPBE": 1.1, "ωB97M-V": 5.14}], "agreement": {"margin": 0.03, "all methods but RPBE": {"on_each_member's_sign": {"agree": 2, "disagree": 0}, "on_each_pair's_order": {"agree": 0, "disagree": 0, "too_close_to_tell": 1}}, "all methods": {"on_each_member's_sign": {"agree": 2, "disagree": 0}, "on_each_pair's_order": {"agree": 0, "disagree": 0, "too_close_to_tell": 1}}, "HSE06-D3(BJ) against r²SCAN+rVV10": {"on_each_member's_sign": {"agree": 2, "disagree": 0}, "on_each_pair's_order": {"agree": 1, "disagree": 0}, "mean_difference": -0.185, "mean_absolute_difference_as_percent_of_the_mean_size": 3.9, "mean_absolute_difference_in_changes_between_members_as_percent_of_their_mean_size": 67.7}, "rev-vdW-DF2 against r²SCAN+rVV10": {"on_each_member's_sign": {"agree": 2, "disagree": 0}, "on_each_pair's_order": {"agree": 1, "disagree": 0}, "mean_difference": -1.88, "mean_absolute_difference_as_percent_of_the_mean_size": 39.5, "mean_absolute_difference_in_changes_between_members_as_percent_of_their_mean_size": 151.6}, "ωB97M-V against r²SCAN+rVV10": {"on_each_member's_sign": {"agree": 2, "disagree": 0}, "on_each_pair's_order": {"agree": 0, "disagree": 0, "too_close_to_tell": 1}, "mean_difference": 0.395, "mean_absolute_difference_as_percent_of_the_mean_size": 8.3, "mean_absolute_difference_in_changes_between_members_as_percent_of_their_mean_size": 100.0}, "RPBE against r²SCAN+rVV10": {"on_each_member's_sign": {"agree": 2, "disagree": 0}, "on_each_pair's_order": {"agree": 1, "disagree": 0}, "mean_difference": -3.29, "mean_absolute_difference_as_percent_of_the_mean_size": 69.2, "mean_absolute_difference_in_changes_between_members_as_percent_of_their_mean_size": 132.3}}}]}